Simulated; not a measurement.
{"step": "CHCHCHCHCH* → CHCHCCHCH* + H*", "face": "Ni(111)", "about": "Part of a network of reactions for the thermal atomic layer deposition of Ni on itself. The slab was cut from the crystal at rev-vdW-DF2's lattice (a = 3.497 Å), and is 6.1 Å thick, with its lowest 50% of atoms held. It's a magnet in rev-vdW-DF2, with up to 0.7 μB on an atom, and the learned potentials that proposed its structures take no spin. In rev-vdW-DF2's tests of this slab with Cl, CO and an adatom, a finer k-mesh than the energies' moved an energy of adsorption by up to 0.01 eV (0.8%), a wider cell (where the site was the same) by 0.007 eV (0.4%), and more held layers by 0.01 eV (0.6%), where the percentages are of those energies' mean size. r²SCAN+rVV10 makes the clean slab a stronger magnet than rev-vdW-DF2 does (0.81 μB an atom against 0.65), and can stand apart on it: counted from CH₄ and H₂, it puts a C atom 0.48 eV higher, against at most 0.13 on the pure metals without spin.", "method": "Plane-wave PAW DFT in our DFT code. rev-vdW-DF2 made the structures and vibrations, from starts that learned potentials proposed, and r²SCAN+rVV10, optB88-vdW and RPBE are single points on those structures. optB88-vdW is close kin to rev-vdW-DF2, so their agreement shows little, and RPBE has no dispersion, so it binds large fragments too weakly. A star marks what is adsorbed. Each fragment is alone in its cell on a clean face, where a film that grows is crowded and rough. Energies are electronic, with no zero-point energy unless they say so. The slab is Ni64, with its lowest 32 atoms held, in a cell of 0.85 nm² by 22.5 Å, with a dipole correction. Its k-mesh is 2×2 shifted for structures and 3×3 shifted for energies, which are extrapolated from a Gaussian smearing of 0.2 eV. Each energy had a search for lower electronic states. rev-vdW-DF2's also tested for a magnet, and the other methods have spin only where it found one. Wavenumbers are with the slab held still, so by the reduced mass the stretch of a bond to one of its atoms is too low, by up to about half where that atom is much the lighter. Reactants and products are each at their lowest found, and apart, from runs that aren't among those timed here. Atoms count as bonded within 1.22 times the sum of their covalent radii plus 0.1 Å, and hollows of different stacking aren't told apart.", "search": "The learned potential PET-MAD began 18 scans and 40 guesses with the bonds half made, and refined the lowest, which it also tried at 24 other places. Another learned potential climbed from 32 copies of the lowest tops. DFT tried 2 of the lowest paths, and a lower one may exist. Moves between sites and conformers are taken to be faster than the step. One calculator jumped between all these structures, which is the likely cause of any warning on its trajectory's energy.", "known_errors": ["Against 15 barriers of small molecules on Ru, Rh, Ir and NiAl, derived from measurements (three are those of functionals that match molecular beams, one of them RPBE), the mean absolute error was 0.41 eV (46% of the mean size) in rev-vdW-DF2, 0.50 (55%) in r²SCAN+rVV10, 0.35 (39%) in optB88-vdW and 0.16 (18%) in RPBE. On average rev-vdW-DF2 put the 7 from the gas 0.56 eV (77%) too low, the 5 splittings on the surface 0.29 eV (31%) too low and the 3 recombinations 0.28 eV (22%) too high. In rev-vdW-DF2, 29 differences between them of over 0.2 eV (0.87 on average) were 58% off, and 86% had the right sign. So rev-vdW-DF2 missed our pass mark (0.2 eV and 25%, with differences under 50% off and 85% right in sign). RPBE met it. Trends between faces are barely tested. No measured case had a halogen, a precursor or a large ligand, or was on Mo or a silicide.", "A random 162 steps were searched again on PET-MAD alone, about three times as hard and from another seed. In rev-vdW-DF2 its top was over 0.1 eV lower (about 14% of a typical barrier) in 24, and that much higher in 11. Only 10 of the lower ones were converged saddles that lead to the products, and those were at most 0.5 eV lower.", "As a test of the program alone, VASP made r²SCAN+rVV10 single points on the same structures for 1099 steps of smaller fragments without spin. Its barriers differed from our DFT code's by a mean 0.004 eV (0.6% of their mean size), and by at most 0.03."], "outcome": "The top is a saddle that was converged on DFT's forces, with a negative curvature along its mode. DFT relaxations from its two sides gave the structures before and after it. Those could stop at 0.05 eV/Å, so either may be a shelf and no true minimum.", "top_above_the_reactants_eV": {"rev-vdW-DF2": 0.35, "r²SCAN+rVV10": 0.24, "optB88-vdW": 0.39, "RPBE": 0.39, "range": "0.15 eV, 44% of their mean size (0.15 eV without RPBE)"}, "reaction_energy_eV": {"rev-vdW-DF2": -0.2, "r²SCAN+rVV10": -0.29, "optB88-vdW": -0.19, "RPBE": -0.16, "range": "0.13 eV, 62% of their mean size (0.10 eV without RPBE)", "signs": "agree"}, "rates": {"about": "By transition-state theory, at kT/h over the highest in free energy of the top and the two sides, with no tunnelling, diffusion or count of equivalent paths. Where two fragments meet, a constant is per site, and is to be multiplied by both coverages. The adsorbate's atoms vibrate harmonically on a rigid slab, with imaginary modes and those under 50 cm⁻¹ raised to that, which understates the entropy of what is loosely bound.", "°C": [200, 300, 400], "forward": {"rev-vdW-DF2_zero_point_change_to_the_top_eV": -0.14, "rev-vdW-DF2_prefactor_over_the_top_at_300_°C_per_s": "7.7e+12", "log10_rate_constant_per_s": {"rev-vdW-DF2": [10.6, 11.0, 11.4], "r²SCAN+rVV10": [11.8, 12.1, 12.2], "optB88-vdW": [10.2, 10.7, 11.1], "RPBE": [10.1, 10.7, 11.1], "range": [1.7, 1.4, 1.1], "range_without_RPBE": [1.6, 1.4, 1.1]}}, "backward": {"rev-vdW-DF2_zero_point_change_to_the_top_eV": -0.03, "rev-vdW-DF2_prefactor_over_the_top_at_300_°C_per_s": "1.1e+13", "log10_rate_constant_per_s": {"rev-vdW-DF2": [7.3, 8.4, 9.1], "r²SCAN+rVV10": [7.7, 8.7, 9.4], "optB88-vdW": [7.0, 8.1, 8.9], "RPBE": [7.4, 8.4, 9.1], "range": [0.7, 0.6, 0.5], "range_without_RPBE": [0.7, 0.6, 0.5]}}}, "in_rev-vdW-DF2": {"apart": {"CHCHCHCHCH*": "C to 3 Ni (×2); C to 1 Ni (×3)", "CHCHCCHCH*": "C to 3 Ni (×3); C to 1 Ni (×2)", "H*": "H to 3 Ni"}, "along_the_path": {"before": {"eV_against_the_top_on_the_structures_mesh": -0.34, "parting_C5–H6_Å": 1.15, "bonded": "C to 3 Ni (×3); C to 1 Ni (×2); H to 1 Ni"}, "top": {"eV_against_the_top_on_the_structures_mesh": 0.0, "parting_C5–H6_Å": 1.65, "bonded": "C to 3 Ni (×3); C to 1 Ni (×2); H to 1 Ni"}, "after": {"eV_against_the_top_on_the_structures_mesh": -0.52, "parting_C5–H6_Å": 2.69, "bonded": "C to 3 Ni (×3); C to 1 Ni (×2); H to 3 Ni"}}, "at_the_top": {"bonds_to_the_slab_Å": {"C1–Ni(s)": [1.9, 2.07, 2.08], "C3–Ni(s)": [2.07], "C5–Ni(s)": [1.9, 2.22, 2.23], "H6–Ni(s)": [1.5], "C7–Ni(s)": [2.07], "C9–Ni(s)": [1.9, 2.06, 2.09]}, "own_bonds_Å": {"C1–C3": 1.42, "C3–C5": 1.44, "C5–C7": 1.44, "C7–C9": 1.42}, "bader_charge_e": -0.98, "bader_charges_e": {"C1": -0.36, "C3": -0.08, "C5": -0.23, "C7": -0.08, "C9": -0.36}, "work_function_eV": {"clean": 5.33, "with_it": 4.48}, "d_band_centre_of_the_bonded_atoms_when_clean_eV": -1.46, "moment_of_the_cell_μB": {"clean": 41.45, "with_it": 39.29}, "largest_move_of_a_slab_atom_Å": 0.13, "wavenumbers_cm-1": "835i 162 231 236 283 333 394 394 451 462 474 521 597 668 688 837 864 965 1046 1154 1165 1180 1206 1344 1365 1841 2806 2812 2985 2988", "structure_Å": "C1 0.00 0.00 1.46; H2 -0.89 0.33 2.05; C3 1.24 0.33 2.07; H4 1.27 0.99 2.94; C5 2.49 -0.16 1.55; H6 2.50 -1.80 1.43; C7 3.75 0.33 2.07; H8 3.72 1.00 2.94; C9 4.99 0.00 1.46; H10 5.88 0.33 2.05; Ni(s) 1.24 0.97 0.09; Ni(s) -0.04 -1.28 0.06; Ni(s) -1.23 0.89 0.05; Ni(s) 2.49 -1.29 0.02; Ni(s) 3.74 0.97 0.09; Ni(s) 5.03 -1.28 0.06; Ni(s) 6.21 0.89 0.05"}}, "run_times": ["a search for a fragment's poses with the learned potential PET-MAD (74 atoms): 480 s on 16 vCPUs (Intel Xeon).", "a search for a step's saddles with the learned potential PET-MAD (74 atoms): 530 s on 16 vCPUs (AMD EPYC).", "rev-vdW-DF2 search for a saddle and its ends in our DFT code, with the learned potential PET-MAD choosing the steps (74 atoms): 1,045 s on 16 vCPUs (AMD EPYC).", "rev-vdW-DF2 relaxation of a slab in our DFT code (64 atoms): 78 s on 16 vCPUs (AMD EPYC).", "rev-vdW-DF2 single point on a slab in our DFT code, with a search for lower electronic states, 3 runs (64 to 74 atoms): 145 to 392 s each on 16 vCPUs (AMD EPYC, Intel Xeon).", "r²SCAN+rVV10 single point on a slab in our DFT code, with a search for lower electronic states, 2 runs (64 to 74 atoms): 550 to 1,289 s each on 16 vCPUs (Intel Xeon).", "optB88-vdW single point on a slab in our DFT code, with a search for lower electronic states, 2 runs (64 to 74 atoms): 158 to 174 s each on 16 vCPUs (AMD EPYC).", "RPBE single point on a slab in our DFT code, with a search for lower electronic states, 2 runs (64 to 74 atoms): 164 to 316 s each on 16 vCPUs (Intel Xeon).", "searches for saddles and their ends with a learned potential, and not DFT (74 atoms): 17 s on one shared H100.", "rev-vdW-DF2 force constants of an adsorbate by finite differences in our DFT code, 2 runs (74 atoms): 501 to 605 s each on 16 vCPUs (AMD EPYC)."]}